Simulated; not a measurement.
{"formula": "KBaHg6", "space_group": "P-6m2", "property": "optical response and colour of a metal", "method": {"name": "r²SCAN", "program": "dft", "known_error": "In our tests on 21 metals, its reflectance near 633 nm missed the measured one by 4 percentage points in the median, but by 19 to 28 in copper, TiN and AuAl₂, and in an earlier test by 38 in VN."}, "notes": ["The spectrum is that of independent particles, without local fields or spin–orbit coupling. The free electrons' damping isn't calculated, but taken as 0.1 eV. The transitions between bands are smeared by 0.1 eV, and their lifetimes, which would smooth peaks and dips, are left out.", "A reflectance is a flat surface's at normal incidence, and the colour is that of its mirror reflection in daylight. They and ε are means over polarisations. The film is free-standing and has that mean ε, and the sunlight is AM1.5G. The sphere is far smaller than the wavelength, and a value for a range is a mean over photon energy. The dip is the lowest clear local minimum from 390 to 750 nm, and its place is only rough.", "The lowest plasmon is taken as the first energy at which ε₁ rises through zero with an ε₂ under 2, or under 5 if that zero is sharp. The strongest peak of energy loss can lie far higher."], "values": {"unscreened_plasma_energy_of_free_electrons_eV": 3.8, "least_unscreened_plasma_energy_over_polarisations_eV": 3.56, "polarisation_of_plasmon_and_onset": "along c", "lowest_plasmon_eV": 2.22, "interband_onset_eV": null, "width_of_clear_window_above_plasmon_eV": 0.0, "reflectance_percent": {"450 nm": 46, "550 nm": 20, "633 nm": 50, "650 nm": 55}, "permittivity_at_633_nm": {"ε1": -3.4, "ε2": 3.5}, "dip_in_reflectance": {"wavelength_nm": 550, "reflectance_percent": 20}, "interband_ε2": {"0.5 eV": 112, "0.75 eV": 37, "1 eV": 16, "1.25 eV": 7.5, "1.5 eV": 8.0, "2 eV": 3.1, "3 eV": 9.2, "5 eV": 3.2}, "plasmonic_quality_−ε1/ε2_at_633_nm": 0.97, "colour_CIELAB": {"L*": 62, "a*": 28, "b*": -18, "C*": 33}, "sunlight_absorbed_by_an_opaque_piece_percent": 39, "daylight_through_a_10_nm_film_percent": 63, "width_of_hyperbolic_range_eV": 0.0, "absorption_of_a_small_sphere_in_water_um2_per_um3": {"400 to 700 nm": 26, "700 to 1350 nm": 10}, "mean_interband_ε2_from_800_to_2500_nm": 27}, "structure": {"cell": {"a": 7.228, "c": 5.311}, "sites": [["K", "1a", 0, 0, 0], ["Ba", "1d", "1/3", "2/3", 0.5], ["Hg", "3j", 0.5182, 0.4818, 0], ["Hg", "3k", 0.8183, 0.1817, 0.5]], "relaxed_in": "r²SCAN", "starting_structure": "a calculated one from the Open Quantum Materials Database"}, "ground_state": {"method": "r²SCAN", "program": "dft", "energy_above_hull_meV_per_atom": 17, "magnetic_order": "none"}, "notes_on_the_results": {"notes": ["The free electrons' plasma energy is 3.80 eV (3.6 across c and 4.2 along c). The plasmon is given for light polarised along c, where the crystal conducts best. With the transitions between bands, the lowest plasmon lies at 2.22 eV, where that polarisation's ε₁ rises through zero and ε₂, with the free electrons' part, is 2.7. With such a loss a zero counts only if its width is under a fifth of its energy, and this one's width is 0.17 eV, which depends on the assumed damping. By axis, the lowest plasmons are: 6.47 eV (a zero at 2.02 eV is too damped) across c and 2.22 eV along c.", "Up to 8 eV, the mean ε₂ of the transitions between bands has a local peak of 12 at 2.7 eV. For light polarised along c, the ε₂ of the transitions between bands is already over 1 at 0.3 eV, the lowest energy that is looked at, so no onset is given. It is over 1 at the plasmon, so no clear window, in which it would stay under 1, opens there.", "At 633 nm, by axis, ε is −1.0 + 3.8i across c and −8.2 + 2.8i along c. Depending on the polarisation, it reflects 34% across c and 82% along c, a contrast of 47 points by the unrounded values.", "Between 0.5 and 5 eV, a small sphere of it in water absorbs with its most prominent peak at 2.11 eV, where its cross-section for each volume is 50 μm² per μm³ and ε is −3.6 + 2.2i for the polarisation that absorbs most. By 5 eV that cross-section has risen further, to 134. The sphere's plasmon needs ε₁ near −3.5 and a small ε₂.", "From 7.46 eV to 7.95 eV, ε₁ is negative for one polarisation and positive for another, and that is the widest of several such stretches. But to count as hyperbolic it has to be larger in size than ε₂ in both, and no such range is 0.05 eV wide. Within that stretch it comes nearest at 7.56 eV, where ε is 0.42 + 2.4i across c and −0.17 + 2.2i along c."]}, "run_times": {"this_property": ["r²SCAN single point with independent-particle optics (8 atoms, 288 k-points, 143 bands, k·p interpolation between the k-points): 2.7 min on 4 vCPUs (Intel Xeon)."]}}